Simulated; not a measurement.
{"formula": "Sr2CaPd3Pt6", "space_group": "R-3m", "property": "relaxed structure and formation energy", "method": {"name": "r²SCAN", "program": "our DFT code", "known_error": "On alloys and other crystals with few anions or none in our tests, it missed measured formation enthalpies by 0.05 eV per atom and volumes by 1.5% on average. Its competing phases and elements may have used any of our builds. Put on one zero, their energies agreed within 0.13 meV per atom in nine of ten, but about one magnetic run in fifty ended in another state."}, "notes": ["A learned potential took the relaxation's first steps, and DFT finished it. No distortion of lower symmetry was looked for, except any that an order of spins or orbitals brings, so the crystal may be unstable against one.", "The values with spin–orbit coupling rest on a further run, with no atom moved. All the others leave it out. In our tests on six compounds, our DFT code and VASP differed by 0.01 eV per atom on average in the coupling's effect on the formation energy.", "The hull is built from a list of measured and predicted phases of these elements, in the same method. Most of those were relaxed by a learned potential and then loosely by DFT, which in a few left the potential's cell as it was.", "In our tests the cohesive energies of 22 transition metals missed by 0.4 eV per atom on average, and a compound carries its elements' errors in proportion.", "The states at the Fermi level are averaged over about 0.1 eV.", "A label such as Pd1 counts that element's sites, in the structure's order.", "The formation energy is relative to fcc Sr (ferromagnetic in r²SCAN, unlike the real metal; the moments lower that metal by about 8 meV per Sr atom), fcc Ca, fcc Pd (ferromagnetic in r²SCAN, unlike the real metal; the moments lower that metal by about 10 meV per Pd atom) and fcc Pt.", "Our list of phases has no other structure of this formula, so none was compared."], "values": {"formation_energy_eV_per_atom": -0.729, "energy_above_hull_meV_per_atom": 43, "cohesive_energy_eV_per_atom": 5.07, "band_gap_eV": 0.0, "states_at_fermi_level_per_eV_per_atom": 0.66, "unenhanced_sommerfeld_coefficient_mJ_per_K2_per_mol_of_atoms": 1.56, "density_g_per_cm3": 12.44, "volume_Å3_per_atom": 18.97, "magnetic_order": "none", "formation_energy_with_spin_orbit_eV_per_atom": -0.708, "band_gap_with_spin_orbit_eV": 0.0, "states_at_fermi_level_with_spin_orbit_per_eV_per_atom": 0.65, "dimensions_of_bonding": 3, "is_polar": false, "nearest_neighbours_Å": {"Pd–Pt": 2.69, "Sr–Pt": 3.12, "Ca–Pd": 3.13}, "neighbours": {"Sr": "9 Pt (6 at 3.12 and 3 at 3.35 Å), 3 Pd at 3.21 Å, 3 Sr at 3.43 Å and 1 Ca at 3.78 Å", "Ca": "6 Pd at 3.13 Å, 12 Pt at 3.50 Å and 2 Sr at 3.78 Å", "Pd1": "6 Pt at 2.75 Å and 6 Sr at 3.21 Å [icosahedron]", "Pd2": "6 Pt (3 at 2.69 and 3 at 2.75 Å), 3 Ca at 3.13 Å and 3 Pd at 3.13 Å", "Pt": "3 Pd (1 at 2.69 and 2 at 2.75 Å), 4 Pt (2 at 2.70 and 2 at 2.72 Å), 3 Sr (2 at 3.12 and 1 at 3.35 Å) and 2 Ca at 3.50 Å [icosahedron]"}, "lowest_mixture_of_other_formulas": [{"formula": "SrCa2Pd2Pt7", "space_group": "R-3m", "share_of_atoms": 0.5, "formation_energy_eV_per_atom": -0.831, "structure_is_from": "OQMD"}, {"formula": "Sr3Pd2Pt7", "space_group": "R-3m", "share_of_atoms": 0.333, "formation_energy_eV_per_atom": -0.781, "structure_is_from": "OQMD"}, {"formula": "Sr3Pd8Pt", "space_group": "R-3m", "share_of_atoms": 0.167, "formation_energy_eV_per_atom": -0.581, "structure_is_from": "OQMD"}], "energy_above_that_mixture_meV_per_atom": 43}, "structure": {"cell": {"a": 5.415, "c": 26.892}, "sites": [["Sr", "6c", 0, 0, 0.1404], ["Ca", "3a", 0, 0, 0], ["Pd", "3b", 0, 0, 0.5], ["Pd", "6c", 0, 0, 0.3323], ["Pt", "18h", 0.1659, 0.8341, 0.2506]], "relaxed_in": "r²SCAN", "before_relaxation": {"source": "a calculated one from the Open Quantum Materials Database", "space_group": "R-3m", "cell": {"a": 5.45, "c": 27.167}, "sites": [["Sr", "6c", 0, 0, 0.1408], ["Ca", "3a", 0, 0, 0], ["Pd", "3b", 0, 0, 0.5], ["Pd", "6c", 0, 0, 0.3324], ["Pt", "18h", 0.1659, 0.8341, 0.2503]]}}, "notes_on_the_results": {"notes": ["No lower state came from starting with parallel or opposed spins."]}, "run_times": {"relaxation_and_ground_state": ["The learned potential PET-MAD, first guess at the structure, which DFT may not use (12 atoms): 15 s on 4 vCPUs (AMD EPYC).", "Our DFT code, r²SCAN single point, 9 runs (12 atoms): from 14 s (49 k-points, spin-polarised) to 71 s (196 k-points, spin-polarised, light settings) on 4 vCPUs (Intel Xeon), summing to 5.1 min.", "Our DFT code, r²SCAN single point, 3 runs (24 atoms, spin-polarised, light settings): from 24 s (98 k-points) to 66 s (100 k-points) on 16 vCPUs (Intel Xeon), summing to 2.0 min.", "Our DFT code, r²SCAN relaxation, 2 runs (12 atoms): 15 s (196 k-points, 4 steps) and 25 s (500 k-points, 5 steps) on 16 vCPUs (Intel Xeon).", "Our DFT code, r²SCAN single point with band energies (12 atoms, 242 k-points, bands at 98 k-points): 23 s on 16 vCPUs (Intel Xeon).", "Our DFT code, r²SCAN single point with density of states (12 atoms, 108 k-points, 864-point k-mesh for the density of states): 8 s on 16 vCPUs (AMD EPYC).", "Our DFT code, r²SCAN+SOC single point with density of states (12 atoms, 108 k-points, 864-point k-mesh for the density of states): 61 s on 16 vCPUs (Intel Xeon).", "Together these used 89 vCPU-minutes."]}}